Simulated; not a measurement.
{"formula": "Fr2Hg3Po2", "space_group": "C2/m", "property": "electric field gradients and quadrupole couplings", "method": {"name": "r²SCAN+rVV10", "program": "dft", "known_error": "These runs use's own PAW data, which differ from the ground state's."}, "notes": ["The gradients are for atoms at rest. Vzz is the tensor's principal value of largest size. A coupling is the size of eQVzz/h, for the isotope's tabulated quadrupole moment Q (Stone, IAEA, INDC(NDS)-0833, 2021). A site's number counts its element's sites in the structure's order.", "Spin–orbit coupling is left out, which can move the gradients at and beside Hg and Po. In our tests it moved some heavy elements' by next to nothing, and Bi's in Bi₂Se₃ by over half.", "The remaining notes are on the crystal's structure and ground state.", "Nearly all the compounds of Fr and Po from which the hull is built are copies of like elements' compounds, so a missing competing phase is likelier than usual.", "The ground state's two gaps alone don't show whether spin–orbit coupling has inverted the bands."], "caution": "Some of these results are doubtful; see the notes after them.", "values": {"sites": {"Fr": {"Vzz_1e21_V_per_m2": 13.1, "asymmetry": 0.3}, "Hg1": {"Vzz_1e21_V_per_m2": 16.1, "asymmetry": 0.63, "Vzz_axis": "at 66° to its shortest bond (to Hg)", "isotope": "201Hg", "quadrupole_coupling_size_MHz": 150, "highest_NQR_line_MHz": 80.0}, "Hg2": {"Vzz_1e21_V_per_m2": 46.7, "asymmetry": 0.21, "Vzz_axis": "at 89° to its shortest bond (to Hg)", "isotope": "201Hg", "quadrupole_coupling_size_MHz": 437, "highest_NQR_line_MHz": 220}, "Po": {"Vzz_1e21_V_per_m2": 67.0, "asymmetry": 0.86}}}, "structure": {"cell": {"a": 14.494, "b": 4.972, "c": 8.059, "beta": 89.51}, "sites": [["Fr", "4i", 0.3618, 0, 0.2584], ["Hg", "2a", 0, 0, 0], ["Hg", "4i", 0.0697, 0, 0.3819], ["Po", "4i", 0.3474, 0, 0.759]], "relaxed_in": "r²SCAN+rVV10", "starting_structure": "a guess, made by putting other elements into another crystal's structure, with its cell estimated from like compounds, by learned potentials and a fit to DFT's volumes"}, "ground_state": {"method": "r²SCAN+rVV10", "program": "dft", "energy_above_hull_meV_per_atom": 46, "magnetic_order": "none"}, "notes_on_the_results": {"notes": ["At Fr and Po, a coarser mesh of k-points may change the gradient by up to a quarter, or by 0.04 × 10²¹ V/m² where it is small.", "We haven't compared a gradient at Fr, Hg1, Hg2 and Po with measurement, so the known error doesn't cover it.", "Where the asymmetry is near 1, Vzz's sign and axis say little.", "The remaining notes are on the crystal's structure and ground state.", "The ground state's bands, in r²SCAN+rVV10, touch or overlap only slightly, and that functional can close a real gap."]}, "run_times": {"this_property": ["r²SCAN+rVV10 single point with electric field gradients (7 atoms, 1,344 k-points): 65 s on 16 vCPUs (Intel Xeon).", "r²SCAN+rVV10 single point with electric field gradients on a coarser k-mesh as a check (7 atoms, 648 k-points): 51 s on 4 vCPUs (Intel Xeon).", "Together these used 21 vCPU-minutes."]}}